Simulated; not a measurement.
{"formula": "RuSb2", "space_group": "Pnnm", "property": "sound speeds, the Debye temperature, and rough estimates of the thermal conductivity", "method": {"name": "Christoffel's equation for sound, starting from the crystal as relaxed in r²SCAN+rVV10", "program": "dft", "run_in": "r²SCAN+rVV10", "by_quantity": ["Debye temperature, longitudinal speed of sound, transverse speed of sound: r²SCAN+rVV10, from the elastic constants"], "in_general": "The elastic constants, from strained cells in the ground state's own method, give the speeds and the Debye temperature. Cahill's model gives the conductivity of a glass, and Slack's formula a rough one for the crystal, with no scattering calculated and the anharmonicity guessed from Poisson's ratio. In our test on 51 measured crystals, with r²SCAN's elastic constants, Slack's was typically off by a factor of 2.6, either way. The ground state's own program gives the stresses. Our own scripts fit the elastic constants to them, and apply the published formulas."}, "values": {"longitudinal_sound_speed_of_a_polycrystal_in_km/s": 5.29, "shear_sound_speed_of_a_polycrystal_in_km/s": 3.17, "Debye_mean_of_the_sound_speeds_in_km/s": 3.47, "highest_sound_speed_in_any_direction_in_km/s": 5.96, "lowest_sound_speed_in_any_direction_in_km/s": 2.45, "acoustic_impedance_of_a_polycrystal_in_MRayl": 47.5, "Debye_temperature_from_the_elastic_constants_in_K": 373, "least_lattice_thermal_conductivity_at_300_K_by_Cahill's_model_in_W/(m_K)": 0.77, "lattice_thermal_conductivity_at_300_K_by_Slack's_formula_in_W/(m_K)": 29.3}, "structure": {"cell": {"a": 5.964, "b": 6.693, "c": 3.197}, "sites": [["Ru", "2a", 0, 0, 0], ["Sb", "4g", 0.1821, 0.3587, 0]], "relaxed_in": "r²SCAN+rVV10", "starting_structure": "a measured one from the Crystallography Open Database"}, "notes_on_the_results": {"notes": ["Sound, from the elastic constants by the DFT code's r²SCAN+rVV10: in a polycrystal 5.29 km/s lengthwise and 3.17 in shear, from a bulk modulus of 131 GPa, a shear modulus of 90.4 GPa and a density of 8.97 g/cm³. Its acoustic impedance is 47.5 MRayl.", "The three waves' speeds in km/s are 5.37, 3.77 and 3.40 along a; 5.84, 3.77 and 2.45 along b; 4.91, 3.40 and 2.45 along c. Over all directions they range from 2.45 to 5.96.", "Debye temperature: 373 K, from a mean speed of 3.47 km/s, which is over the single crystal's directions and weights the slowest waves most.", "Cahill's model gives 0.77 W/(m K) at 300 K for the conductivity that its lattice would have as a glass, which is roughly the least that it could have.", "Slack's formula gives 29 W/(m K) at 300 K, for 6 atoms in the primitive cell and a Grüneisen parameter of 1.36, which is only guessed from Poisson's ratio, 0.22. No scattering of phonons was calculated."]}, "run_times": {"this_calculation": ["r²SCAN+rVV10 relaxation in a fixed cell for the elastic constants, 6 runs (6 atoms, 2,520 k-points): from 71 s to 3.9 min (both of those: 4 steps) on 16 vCPUs, summing to 14 min."]}}